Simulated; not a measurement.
{"material": "amorphous Hf₇₀Y₃₀ oxynitride with 40% N", "nominal_atomic_percent": {"Hf": 27.54, "N": 24.26, "O": 36.39, "Y": 11.8}, "how_its_cells_were_made": "The learned potential PET-MAD-S 1.6 cooled 6 melts of about 100 atoms (starting temperature 4400 to 4500 K) at 97 to 290 K/ps, with its pressure corrected to DFT's, to 45% of their starting temperature, and then to 300 K in a few ps. VASP, in r²SCAN+rVV10 without spin, then relaxed each glass's atoms and volume at 0 K. Springs kept the hot anions from pairing. So fast a quench leaves more disorder than a real glass has, and the composition may really crystallise or unmix.", "cell": "Number 1 of 6. One cell's values scatter about the glass's.", "atoms_in_the_cell": {"Hf": 27, "N": 24, "O": 36, "Y": 12}, "structure": {"method": "A learned potential's quench, last relaxed in r²SCAN+rVV10 by our DFT code.", "cubic_cell_side_angstrom": 10.969, "positions_angstrom": {"Hf": [[9.04, 1.17, 8.21], [9.95, 9.47, 5.78], [6.78, 0.57, 5.55], [8.81, 3.95, 9.77], [7.29, 8.95, 8.52], [9.07, 3.81, 6.29], [6.02, 6.27, 3.09], [8.57, 0.56, 2.91], [3.52, 1.4, 5.47], [2.2, 8.07, 10.48], [2.22, 9.04, 5.8], [5.63, 4.13, 5.22], [2.89, 3.41, 2.08], [0.63, 0.96, 3.13], [3.51, 0.58, 0.32], [5.21, 5.19, 0.06], [1.01, 10.24, 8.44], [9.66, 9.74, 10.8], [8.77, 3.74, 2.44], [10.71, 5.96, 4.97], [8.43, 6.66, 0.37], [3.89, 10.03, 2.91], [0.29, 8.95, 2.62], [8.3, 8.34, 3.26], [2.3, 4.3, 9.42], [5.79, 2.5, 2.57], [7.72, 6.62, 6.49]], "N": [[9.75, 3.06, 8.1], [7.09, 7.4, 1.74], [8.67, 8.56, 7.04], [1.68, 6.23, 9.56], [7.19, 7.14, 4.59], [6.72, 4.3, 3.22], [9.66, 5.85, 6.7], [2.22, 1.47, 1.7], [2.59, 10.87, 6.75], [7.18, 5.08, 10.61], [3.41, 9.59, 0.85], [10.25, 10.48, 3.78], [0.42, 8.87, 9.88], [10.14, 7.84, 4.18], [6.22, 7.43, 7.61], [1.92, 3.9, 0.33], [4.17, 2.91, 3.93], [8.58, 8.12, 9.92], [10.02, 2.1, 2.81], [7.68, 10.01, 4.39], [0.56, 8.73, 6.89], [2.1, 9.34, 3.71], [7.18, 4.46, 6.6], [4.84, 8.36, 3.17]], "O": [[9.49, 5.49, 1.79], [9.81, 3.23, 0.3], [4.83, 1.35, 9.69], [0.51, 4.06, 5.85], [8.17, 10.48, 1.25], [1.71, 6.57, 5.1], [2.97, 8.81, 8.76], [4.43, 4.83, 6.74], [1.26, 2.72, 8.96], [2.94, 2.79, 6.8], [4.8, 10.88, 4.65], [5.18, 0.59, 1.65], [3.84, 8.05, 6.24], [4.69, 3.36, 1.05], [5.45, 2.11, 6.23], [5.81, 9.75, 9.92], [9.9, 5.67, 10.06], [7.13, 1.68, 3.91], [7.46, 2.34, 9.26], [4.42, 6.02, 1.73], [4.32, 4.46, 9.38], [1.83, 4.83, 3.02], [8.2, 10.72, 9.43], [0.15, 10.57, 1.3], [4.49, 5.69, 4.38], [4.54, 6.99, 10.28], [1.46, 7.42, 1.5], [7.54, 2.21, 1.47], [9.41, 4.45, 4.3], [10.53, 0.24, 7.03], [9.69, 8.23, 1.44], [8.3, 1.59, 6.36], [2.31, 0.3, 9.71], [10.54, 0.43, 9.58], [6.15, 10.34, 7.11], [1.66, 1.69, 4.67]], "Y": [[5.59, 3.11, 8.2], [0.86, 2.19, 6.9], [0.5, 5.53, 0.8], [5.39, 8.47, 0.65], [5.7, 8.71, 5.37], [2.6, 4.5, 5.28], [0.59, 1.88, 10.9], [6.78, 0.79, 10.79], [2.93, 6.95, 3.2], [4.19, 6.76, 8.01], [10.42, 7.25, 8.49], [4.26, 10.53, 8.4]]}}, "density": {"method": "The volume that VASP's r²SCAN+rVV10 gave after the learned potential's quench.", "known_error": "It was 4% from the measured density (root mean square) in 45 oxide glasses and dense films.", "g_per_cm3": 8.55}, "thermal_conductivity": {"method": "Calculated by the harmonic theory of Allen and Feldman, in r²SCAN+rVV10 without spin, by our plane-wave PAW DFT code. That relaxed the cell's atoms again at its volume, to 0.003 eV/Å, and found its force constants by perturbation theory, at 500 eV and Γ. They were interpolated to 4×4×4 wavevectors, with the long-ranged forces of the Born charges. A mode's diffusivity sums its couplings to the others by the heat flux, and we gave that sum's delta function a Gaussian's standard deviation of 1.1 meV, which is four spacings of the lower half of the modes. The modes have Bose–Einstein statistics, and the structure is frozen at every temperature. Anharmonicity, the long free paths of sound waves, any electrons' heat and a film's interfaces are left out.", "known_error": "It usually reads low, and it failed its check on films. For about 55 bulk oxide glasses at room temperature, it gave a median 0.8 of the measured value, and 0.65 to 1.1 for eight in ten. About a quarter of those were measured as diffusivities, which we multiplied by our own heat capacities. For 19 oxide and nitride films the median was 0.8 too, but that range was 0.5 to 1.6, and it predicted the changes between one laboratory's films no better than assuming none. In–Zn and In–Ga–Zn oxides read 0.45 to 0.75, and no oxide of Hf or Zr could be checked. Other temperatures are nearly unchecked, and the cold values can be much lower still, as Si₃N₄'s was at 100 K.", "at_300_k_w_per_m_k": 0.818, "along_x_y_and_z_at_300_k_w_per_m_k": [0.833, 0.802, 0.82], "by_temperature_w_per_m_k": {"100 K": 0.434, "150 K": 0.58, "200 K": 0.687, "250 K": 0.764, "300 K": 0.818, "400 K": 0.885, "500 K": 0.922, "600 K": 0.944}}, "dielectric_response": {"method": "Perturbation theory in r²SCAN+rVV10 by our DFT code, on a shifted 2×2×2 mesh, with the ions' part from the harmonic modes at Γ. One soft mode can dominate that part in a cell.", "known_error": "These weren't themselves checked against measurements. In 356 oxide cells both constants were a median 2% above those of a method in VASP, whose static constant erred by about 25% against measured oxides. That one was 1.6 to 1.8 times too high for five of nine films with much La or Zr, and only 0.4 to 0.6 of the four highest measured constants, those of Nb₂O₅, SrTa₂O₆, LaLuO₃ and a bismuth borate.", "electronic_dielectric_constant": 5.5, "static_dielectric_constant": 28.9, "mean_born_charges_e": {"Hf": 4.75, "N": -3.27, "O": -2.68, "Y": 3.89}}, "notes_on_the_results": {"remarks": ["1 of the 6 melts showed Bragg peaks at first, and ended amorphous only when cooled again, faster."]}, "run_times": ["r²SCAN+rVV10 relaxation, perturbation theory with a field and Allen–Feldman sums in our DFT code (99 atoms): 815 s on 16 vCPUs (AMD EPYC)."]}